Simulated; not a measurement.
{"material": "amorphous W₆₅N₃₅", "family": "amorphous metals", "design": {"base": "W", "second": "N", "second_percent": 35, "third": null, "third_percent": 0, "fourth": null, "fourth_percent": 0}, "nominal_atomic_percent": {"N": 35.0, "W": 65.0}, "method": "One cell of this glass, which learned potentials quenched from the melt and DFT then relaxed. One cell's values scatter about the glass's. Where there is nitrogen, springs keep its atoms from pairing while a cell is hot, so a real melt might lose that nitrogen as gas. So fast a quench leaves more disorder than a real glass has, and the composition may really crystallise or unmix. VASP then calculated the cells in r²SCAN at one k-point, without spin. A cell counts as relaxed if no force is over 0.15 eV/Å. A learned potential proposes how the ions follow a strain, and directions in which it slides are pinned. That can leave one cell's modulus a fifth too high. The moduli are Voigt's averages, an upper bound. Neighbours are counted within the mean of their solid-angle shells (but within 0.4 Å of the sum of their covalent radii for a pair with N), and their means are over the atoms. The mean bond length averages each kind of bond's median. The formation energy is from the elements' crystals and molecules, whose runs had their own cutoff and k-meshes, with no correction.", "check_against_measurements": {"summary": "Against measurements on amorphous metals, this method's mean error, and its root-mean-square error in a change, were: density 3% high and 9% (31 cases); Young's modulus 9% low and 17% (58 cases, and 2 with no value). Over amorphous materials of all sorts, they were 1% high and 2% for 50 bond lengths, and 1% high and 13% for 53 coordination numbers. No formation energy or thermal conductivity was compared. Magnetisations were compared almost only for alloys rich in Fe, Co and Ni. The spins start parallel, so a dilute alloy can keep a moment here and really be no ferromagnet, as Co₄₅Y₅₅ did, with 0.12 T.", "properties": {"density": {"bar": "missed, with an error in a change of 9%, against a bar of 5.5% and 80% for predicting no change", "least_change_taken_as_resolved": "10%"}, "Young's modulus": {"bar": "missed, with an error in a change of 17% (20% among films), against a bar of 11% and 81% for predicting no change", "least_change_taken_as_resolved": "22%"}}}, "caution": "Some of these results are doubtful; see the notes after them.", "atoms_in_the_cell": {"N": 36, "W": 66}, "density_g_per_cm3": 15.72, "mean_coordination": 9.333, "mean_bond_length_angstrom": 2.63, "formation_energy_ev_per_atom": 0.05, "failures": ["It gave no elastic constants. The learned potential, which proposes the ions' moves, kept sliding into other minima."], "structure_from_the_learned_potential": {"cubic_cell_side_angstrom": 11.041, "positions_angstrom": {"N": [[9.83, 6.659, 5.915], [8.839, 6.767, 3.137], [6.664, 7.996, 4.758], [9.2, 10.325, 10.567], [10.939, 1.488, 9.333], [8.652, 2.343, 7.95], [4.876, 1.617, 2.245], [7.515, 10.671, 5.221], [7.251, 2.263, 5.922], [9.035, 9.915, 3.141], [5.259, 10.188, 6.619], [2.983, 8.4, 4.407], [4.149, 6.395, 8.075], [1.239, 6.224, 4.949], [10.946, 9.305, 5.124], [1.056, 7.031, 7.658], [0.153, 3.194, 6.837], [5.356, 6.665, 2.488], [4.422, 6.202, 5.187], [2.751, 2.847, 5.173], [6.972, 3.622, 9.658], [5.248, 3.903, 7.272], [6.528, 7.211, 7.583], [2.343, 3.442, 8.701], [4.834, 10.079, 3.529], [4.798, 1.595, 8.518], [4.134, 2.784, 11.03], [4.883, 5.277, 0.295], [1.913, 1.582, 10.966], [2.299, 10.526, 9.124], [2.891, 8.949, 7.277], [2.446, 4.746, 6.616], [3.134, 3.789, 2.672], [7.826, 4.981, 6.703], [7.424, 8.482, 0.243], [8.812, 4.338, 4.271]], "W": [[7.087, 9.047, 6.566], [4.101, 9.522, 10.09], [0.318, 5.235, 6.609], [5.679, 5.629, 6.603], [2.363, 5.528, 8.47], [1.476, 10.7, 0.704], [1.888, 9.327, 5.696], [4.165, 6.686, 10.119], [10.609, 6.916, 1.893], [7.149, 10.509, 0.058], [10.976, 0.186, 5.854], [5.8, 0.846, 5.55], [4.515, 2.544, 4.006], [7.915, 5.359, 1.896], [6.639, 8.123, 9.439], [9.489, 0.169, 1.358], [0.25, 3.398, 8.902], [8.173, 2.926, 0.401], [10.19, 4.621, 0.227], [10.726, 8.911, 11.004], [5.497, 5.155, 3.806], [0.609, 2.834, 4.862], [3.521, 5.686, 1.804], [8.886, 1.128, 9.586], [9.606, 3.024, 2.808], [4.722, 10.665, 1.412], [10.51, 5.492, 4.094], [8.736, 6.952, 10.584], [8.543, 6.753, 7.556], [3.539, 1.009, 10.007], [11.02, 9.446, 3.001], [2.636, 8.39, 1.0], [1.43, 6.226, 0.118], [1.731, 8.433, 9.055], [10.647, 8.354, 6.889], [8.726, 4.35, 8.729], [8.474, 8.421, 1.909], [0.029, 2.129, 0.403], [7.874, 6.206, 4.927], [4.736, 8.327, 7.661], [0.284, 10.791, 8.451], [2.499, 0.817, 5.052], [3.562, 10.982, 7.486], [5.673, 8.041, 1.118], [6.189, 10.889, 8.481], [2.279, 3.717, 10.709], [2.818, 10.054, 3.117], [6.719, 5.324, 10.632], [4.859, 7.979, 3.865], [9.269, 3.241, 6.113], [1.121, 4.17, 2.302], [0.678, 1.069, 2.946], [5.353, 3.566, 1.515], [8.497, 0.556, 6.807], [2.836, 4.818, 4.6], [1.747, 7.159, 3.309], [6.831, 9.952, 3.34], [2.929, 1.892, 1.681], [3.518, 3.032, 7.069], [10.779, 6.408, 9.147], [8.996, 0.684, 4.039], [6.931, 1.417, 2.261], [8.984, 9.442, 8.696], [6.571, 2.466, 7.833], [5.991, 1.85, 10.435], [7.165, 3.187, 4.148]]}}, "structure_relaxed_by_dft": {"cubic_cell_side_angstrom": 11.011, "positions_angstrom": {"N": [[9.829, 6.625, 5.868], [8.737, 6.734, 3.122], [6.616, 8.043, 4.635], [9.091, 10.322, 10.54], [10.946, 1.526, 9.314], [8.593, 2.225, 7.841], [4.818, 1.618, 2.171], [7.484, 10.732, 5.264], [7.175, 2.466, 5.788], [8.946, 9.84, 3.157], [5.231, 10.24, 6.613], [2.912, 8.385, 4.443], [4.135, 6.411, 7.98], [1.249, 6.16, 4.954], [10.897, 9.271, 5.114], [1.083, 7.041, 7.688], [0.143, 3.179, 6.841], [5.484, 6.593, 2.476], [4.403, 6.204, 5.212], [2.773, 2.828, 5.136], [7.044, 3.608, 9.645], [5.209, 3.954, 7.435], [6.51, 7.194, 7.607], [2.372, 3.512, 8.749], [4.741, 10.058, 3.548], [4.881, 1.504, 8.416], [4.374, 2.858, 10.712], [4.798, 5.258, 0.265], [2.016, 1.738, 10.971], [2.215, 10.483, 9.299], [2.851, 8.963, 7.334], [2.464, 4.701, 6.632], [3.143, 3.756, 2.524], [7.836, 4.914, 6.792], [7.376, 8.429, 0.246], [8.818, 4.307, 4.318]], "W": [[6.981, 8.929, 6.45], [4.162, 9.54, 10.055], [0.316, 5.212, 6.582], [5.644, 5.664, 6.666], [2.382, 5.589, 8.45], [1.523, 10.623, 0.372], [1.875, 9.352, 5.738], [4.117, 6.727, 10.107], [10.568, 6.9, 1.916], [7.083, 10.426, 0.054], [10.947, 0.205, 5.832], [5.75, 0.933, 5.564], [4.478, 2.563, 3.95], [7.77, 5.392, 1.838], [6.59, 8.057, 9.44], [9.459, 0.182, 1.341], [0.308, 3.485, 8.961], [8.17, 2.99, 0.441], [10.248, 4.578, 0.25], [10.655, 8.853, 10.932], [5.498, 5.195, 3.839], [0.688, 2.776, 4.882], [3.563, 5.791, 1.865], [8.914, 1.175, 9.57], [9.59, 2.976, 2.842], [4.634, 10.65, 1.398], [10.5, 5.419, 4.089], [8.722, 6.884, 10.551], [8.545, 6.782, 7.457], [3.593, 1.078, 9.972], [10.972, 9.403, 3.038], [2.653, 8.356, 1.011], [1.395, 6.196, 0.164], [1.734, 8.391, 9.132], [10.682, 8.314, 6.882], [8.706, 4.32, 8.644], [8.449, 8.38, 1.909], [0.076, 2.077, 0.387], [7.862, 6.09, 4.875], [4.706, 8.357, 7.61], [0.228, 10.737, 8.411], [2.573, 0.812, 5.087], [3.528, 10.997, 7.529], [5.621, 8.02, 1.147], [6.227, 10.84, 8.451], [2.551, 3.772, 10.767], [2.738, 10.008, 3.085], [6.632, 5.305, 10.548], [4.714, 7.942, 3.841], [9.258, 3.134, 6.002], [1.097, 4.156, 2.292], [0.58, 1.017, 2.95], [5.275, 3.552, 1.471], [8.555, 0.367, 6.875], [2.867, 4.793, 4.642], [1.728, 7.118, 3.338], [6.717, 9.852, 3.389], [2.767, 1.716, 1.866], [3.541, 2.997, 7.016], [10.705, 6.322, 9.095], [8.93, 0.628, 4.01], [6.884, 1.375, 2.165], [8.937, 9.413, 8.665], [6.534, 2.512, 7.685], [6.055, 1.82, 10.332], [7.132, 3.214, 4.003]]}}, "notes_on_the_results": {"known_limit": "This method's moduli of metallic glasses are probably too high for r²SCAN, because DFT's stresses are taken along the ions' moves that a learned potential proposes. "}, "run_times": ["melt and quench on the learned potential PET-MAD-S 1.6 (with VASP's single points, to correct its pressure), 6 runs (97 to 102 atoms): 5,745 to 6,918 s each on 4 vCPUs (AMD EPYC).", "r²SCAN relaxation in VASP, 6 runs (97 to 102 atoms): 2,733 to 8,004 s each on 16 vCPUs (AMD EPYC).", "r²SCAN elastic constants in VASP, 5 runs (97 to 102 atoms): 1,976 to 4,196 s each on 16 vCPUs (AMD EPYC).", "r²SCAN elastic constants in VASP, with no result: 727 s on 16 vCPUs (AMD EPYC)."]}